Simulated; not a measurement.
{"formula": "Sc2TeS2", "space_group": "Immm", "property": "large polarons", "method": {"name": "r²SCAN+rVV10, by Fröhlich's model and Feynman's solution of it, from the band masses, the Born charges and the vibrations at Γ, with the response to a field in r²SCAN", "program": "dft", "known_error": "In our tests on six simple semiconductors and halides, the electrons' coupling lay within 20% of the value that follows from measurements in five (listed by Devreese, arXiv:cond-mat/0004497) and was half of it in CuCl (whose measured phonon we took from memory), and holes, edges of d or f bands and compounds of Pb, Bi or Po weren't tested."}, "notes": ["Spin–orbit coupling is left out. Where an edge is made of the levels of Te, other than s levels, it can change that carrier's mass severalfold, and the other values change with the mass.", "Masses are in electron masses, at the polar phonons' energy from each band edge, and α is the Fröhlich coupling. The model leaves out short-range forces, which can trap a carrier whatever its α.", "Here k is in the reciprocal vectors of the cell that is given.", "The remaining notes are on the crystal's structure and ground state.", "Without spin–orbit coupling, a narrow gap in r²SCAN+rVV10 of a compound of Sb, Te, Hg or Tl can be too wide as well as too narrow."], "caution": "Some of these results are doubtful; see the notes after them.", "values": {"electron_frohlich_coupling": 0.949, "electron_polaron_binding_meV": 38, "electron_polaron_mass_m_e": 0.77, "hole_frohlich_coupling": 0.681, "hole_polaron_binding_meV": 27, "hole_polaron_mass_m_e": 0.34, "mean_longitudinal_polar_phonon_meV": 40}, "structure": {"cell": {"a": 3.9, "b": 5.079, "c": 12.531}, "sites": [["Sc", "4i", 0, 0, 0.1707], ["Te", "2b", 0, 0.5, 0.5], ["S", "4j", 0.5, 0, 0.3044]], "relaxed_in": "r²SCAN+rVV10", "starting_structure": "a calculated one, made by putting other elements into a structure from the Materials Project or the Crystallography Open Database and relaxing it with the learned potential PET-OMat"}, "ground_state": {"method": "r²SCAN+rVV10", "program": "dft", "energy_above_hull_meV_per_atom": 25, "magnetic_order": "none"}, "notes_on_the_results": {"notes": ["ε∞ is 8.85 and ε₀ is 19.1, and 1/ε∞ − 1/ε₀, as a mean over directions, is 0.0609. The longitudinal polar modes that screen most lie between 30 and 50 meV.", "Electrons, at a point near k = (0.28, 0, 1): the conductivity mass is 0.65, and α uses ⟨√m⟩² = 0.68. Summed over the polar modes, α is 0.95, and with a mean phonon of 40 meV the length √(ħ/2mω) is 11.9 Å. The polaron is bound by 38.1 meV, and its mass is 0.77.", "Holes, at Γ: the conductivity mass is 0.29, and α uses ⟨√m⟩² = 0.34. Summed over the polar modes, α is 0.68, and with a mean phonon of 40 meV the length √(ħ/2mω) is 16.7 Å. The polaron is bound by 27.4 meV, and its mass is 0.34. With the band's anisotropy, the coupling is taken to add to the polaron's mass as α = 0.82 would in a round band. By direction and band, the masses run from about 0.14 to 0.75 or more, so one mass stands for them only roughly.", "With so narrow a calculated gap, ε∞ and a light band's mass can be far off, and the polarons' values with them."]}, "run_times": {"this_property": ["r²SCAN+rVV10 finite-difference Γ-point phonons with their ground state (5 atoms, 144 k-points): 12 s on 16 vCPUs (AMD EPYC).", "r²SCAN DFPT permittivity and Born charges with their ground state (5 atoms, 144 k-points, 576-point k-mesh for the density and further k-points of its own for the field's response): 72 s on 4 vCPUs (AMD EPYC).", "r²SCAN+rVV10 single point with band energies, 4 runs (5 atoms, 72 k-points): from 4 s (bands at 1 k-point) to 8 s (bands at 99 k-points) on 4 vCPUs (AMD EPYC), summing to 23 s.", "Together these used 9.5 vCPU-minutes."]}}